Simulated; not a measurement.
{"formula": "LaBi5O9", "space_group": "Cm", "property": "surface energy and band edges", "of": {"face": "(2 0 -1)", "terminations": ["Bi, with half a plane of O at 1.00 Å and Bi at 2.68 Å beneath it as cut", "Bi, with half a plane of O at 1.02 Å, O at 1.16 Å and La at 2.45 Å beneath it as cut"]}, "method": {"name": "r²SCAN on a slab", "program": "dft"}, "notes": ["The cut isn't flat, but goes round some atoms.", "The cut breaks 6.9 Bi–O (2.35 to 2.60 Å) and 2.3 La–O (2.49 Å) bonds per nm², for the two new faces together.", "The slab's two sides differ, so its energy and stress are their means, and any pair of numbers is in the order of the terminations.", "The slab is bare and stoichiometric. A learned potential (PET-OMat) chose its cut.", "The values leave out spin–orbit coupling.", "The remaining notes are on the crystal's structure and ground state.", "The gap in r²SCAN is typically 20 to 30% too narrow, by our tests."], "caution": "Some of these results are doubtful; see the notes after them.", "values": {"mean_surface_energy_J_per_m2": null, "ionisation_energy_eV": null, "electron_affinity_eV": null}, "structure": {"cell": {"a": 18.819, "b": 3.968, "c": 6.908, "beta": 97.45}, "sites": [["La", "2a", 0, 0, 0], ["Bi", "2a", 0.1577, 0, 0.3979], ["Bi", "2a", 0.3307, 0, 0.0764], ["Bi", "2a", 0.4778, 0, 0.4919], ["Bi", "2a", 0.6626, 0, 0.8857], ["Bi", "2a", 0.8267, 0, 0.6267], ["O", "2a", 0.0484, 0, 0.3526], ["O", "2a", 0.1464, 0, 0.055], ["O", "2a", 0.2764, 0, 0.7711], ["O", "2a", 0.3619, 0, 0.4539], ["O", "2a", 0.4463, 0, 0.1402], ["O", "2a", 0.5516, 0, 0.8506], ["O", "2a", 0.6541, 0, 0.557], ["O", "2a", 0.8605, 0, 0.9573], ["O", "2a", 0.9445, 0, 0.6534]], "relaxed_in": "r²SCAN", "starting_structure": "a calculated one from the Materials Project", "slab": {"atoms": 45, "thickness_A": 17.7, "surface_cell": {"a": 3.97, "b": 11.11, "gamma": 79.7}}}, "ground_state": {"method": "r²SCAN", "program": "dft", "energy_above_hull_meV_per_atom": 77, "magnetic_order": "none"}, "notes_on_the_results": {"notes": ["As cut, the slab has an electric field inside, from a polar cut or from charge that passes between its sides, and it wasn't relaxed. Another termination of this face needn't have one. Such a field tilts a slab's levels, and makes its energy depend on its thickness. So its figures are unreliable, and none is given as a value.", "The remaining notes are on the crystal's structure and ground state.", "The crystal's relaxation moved far from the starting structure."], "on_the_method": {"known_error": "None applies, since it gives no value."}}, "run_times": {"this_property": ["The learned potential PET-OMat, first guess at the structure, which DFT may not use (15 atoms): 9 s on 4 vCPUs (AMD EPYC).", "The learned potential PET-OMat, screening and relaxations of candidate slabs, 5 runs (at most 128 atoms): from 95 s (1 face) to 10 min (16 faces) on 16 vCPUs (AMD EPYC), summing to 21 min.", "r²SCAN single point, 12 runs: from 26 s (45 atoms, 12 k-points, cell with vacuum) to 7.9 min (120 atoms, 28 k-points, cell with vacuum) on 16 vCPUs (AMD EPYC), summing to 26 min.", "r²SCAN single point, 4 runs (15 atoms): from 18 s (72 k-points) to 37 s (84 k-points) on 4 vCPUs (AMD EPYC), summing to 1.8 min.", "r²SCAN single point with band energies, 2 runs (15 atoms, 36 k-points, bands at 1 k-point): 15 s each on 4 vCPUs (AMD EPYC).", "HSE06 single point with band energies (15 atoms, 36 k-points, bands at 1 k-point): 25 s on 16 vCPUs (AMD EPYC).", "Together these used 13 vCPU-hours.", "These runs were for 4 cuts of its faces together."]}}